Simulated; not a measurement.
{"formula": "CsMoO2(NO3)3", "space_group": "C2", "property": "Pockels effect", "method": {"name": "r²SCAN perturbation theory for χ⁽²⁾, the Raman tensors, the Born charges and the vibrations at Γ, in a clamped cell at 0 K and at low optical frequency", "program": "The DFT code, with our own scripts for combining those by Veithen, Gonze and Ghosez's formula", "known_error": "The error of these figures isn't known, since our tests against measurement counted no such run."}, "notes": ["The remaining notes are on the crystal's structure and ground state.", "In a wide-gap oxide of Ti, V, Nb, Ta, Mo or W, the gap in r²SCAN is typically 0 to 15% below the measured edge of absorption, by our tests."], "caution": "Some of these results are doubtful; see the notes after them.", "values": {"largest_r_pm_per_V": null, "largest_n3r_pm_per_V": null, "largest_n3r_over_the_permittivity_along_the_field_pm_per_V": null}, "structure": {"cell": {"a": 13.052, "b": 8.397, "c": 10.012, "beta": 114.56}, "sites": [["Cs", "2a", 0, 0, 0], ["Cs", "2b", 0, 0.3918, 0.5], ["Mo", "4c", 0.1951, 0.8877, 0.7113], ["N", "4c", 0.1243, 0.5866, 0.2161], ["N", "4c", 0.1535, 0.0261, 0.4169], ["N", "4c", 0.1765, 0.3521, 0.958], ["O", "4c", 0.0386, 0.6616, 0.1844], ["O", "4c", 0.0938, 0.2954, 0.8605], ["O", "4c", 0.0919, 0.9415, 0.7615], ["O", "4c", 0.115, 0.1327, 0.3281], ["O", "4c", 0.1363, 0.0444, 0.5402], ["O", "4c", 0.1458, 0.4621, 0.2998], ["O", "4c", 0.1543, 0.7141, 0.6192], ["O", "4c", 0.1939, 0.2998, 0.0955], ["O", "4c", 0.1997, 0.6189, 0.1718], ["O", "4c", 0.2029, 0.9084, 0.4047], ["O", "4c", 0.2422, 0.4457, 0.9457]], "relaxed_in": "r²SCAN", "starting_structure": "a calculated one from the Materials Project"}, "ground_state": {"method": "r²SCAN", "program": "dft", "energy_above_hull_meV_per_atom": 0, "magnetic_order": "none"}, "notes_on_the_results": {"notes": ["This run failed a check, so its figures are only in these notes, as calculated, and aren't given as values. The polar vibrations' springs are so weak, above all that of the one at 37 cm⁻¹, that an error of 0.06 eV/Å² in the force constants could change the result by more than a quarter. That vibration's kinetic energy is 53% O, 33% Cs and 11% N.", "The electrons' response keeps r²SCAN's own gap, which is about 3.1 eV on its k-mesh, though a mesh can miss the band edges. The cell is clamped, as above its acoustic resonances, so the part that a piezoelectric strain adds is left out.", "r in pm/V, with its electrons' and its ions' parts in brackets, and x along a, y along b and z normal to both: r₆₁ = −1.76 (−0.89, −0.87), r₁₂ = −1.12 (−0.87, −0.25), r₅₂ = +0.73 (−0.03, +0.77), r₆₃ = −0.73 (−0.03, −0.70), r₂₂ = −0.69 (−0.59, −0.11), r₃₂ = −0.65 (−0.28, −0.36), and the other independent entries are smaller.", "The largest coefficient for any polarisation of the light and direction of the field is 2.13 pm/V, for light polarised at θ = 84° from z and φ = 137° from x, and a field at θ = 71° from z and φ = −31° from x. The clamped permittivity along that field is 5.22.", "Of that coefficient, taken as positive, the electrons give +1.05 pm/V and the ions +1.08. The ions' largest part comes from the vibration at 37 cm⁻¹ (+1.38 pm/V, with its kinetic energy 53% on O, 33% on Cs and 11% on N). With the force constants stiffer by an assumed error of 0.06 eV/Å², the largest r would be about 1.64 pm/V. With them as much softer, it could change far more.", "The electrons' refractive index n at low frequency is 1.539 for light polarised along b; 1.551 at θ = 86° from z and φ = 0° from x; 1.648 at θ = 4° from z and φ = 180° from x (x lies along a, and z is normal to a and b). A field E changes the refractive index n by −n³rE/2.", "The product n³r reaches 7.90 pm/V, for about the same light and field as r.", "The ratio of n³r to the clamped permittivity along the field reaches 1.63 pm/V, for light polarised at θ = 79° from z and φ = 139° from x, and a field at θ = 86° from z and φ = −32° from x. There n is 1.550, the clamped permittivity is 4.69, and r is 2.05 pm/V, of which the electrons give +1.09 pm/V and the ions +0.96. The ions' largest part comes from the vibration at 37 cm⁻¹ (+0.93 pm/V, with its kinetic energy 53% on O, 33% on Cs and 11% on N). With the force constants stiffer by an assumed error of 0.06 eV/Å², the r in the largest n³r over the permittivity would be about 1.68 pm/V. With them as much softer, it could change far more."]}, "run_times": {"this_property": ["r²SCAN DFPT Raman tensors and χ⁽²⁾ with their ground state (32 atoms, 2×2×2 k-mesh, 18-point k-mesh for the density and further k-points of its own for the field's response): 61 s on 16 vCPUs (AMD EPYC).", "r²SCAN DFPT Γ-point phonons, permittivity and Born charges with their ground state (32 atoms, 18 k-points, further k-points of its own for the field's response): 66 s on 16 vCPUs (AMD EPYC).", "Together these used 34 vCPU-minutes."]}}